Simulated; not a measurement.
{"formula": "La2Zn7Sn", "space_group": "P-4m2", "property": "Mössbauer parameters", "of": {"nucleus": "119Sn"}, "method": {"name": "r²SCAN", "program": "dft", "known_error": "In our tests its isomer shifts missed 27 measured ones by 0.12 mm/s on average, and its splittings were typically a quarter off, and too large for tin(II)."}, "notes": ["The parameters are for atoms at rest. Velocities are for the γ ray of 23.87 keV. The splitting has the sign of eQVzz, for the excited level's tabulated quadrupole moment Q of −132 mb (Stone, IAEA, INDC(NDS)-0833, 2021).", "The isomer shift is against CaSnO₃ or SnO₂, from the density at the nucleus by a straight line that is fitted to the measured shifts of 27 sites. How well it ranks similar crystals hasn't been tested.", "Spin–orbit coupling is left out, which can move the gradients at and beside Sn. In our tests it moved some heavy elements' by next to nothing, and Bi's in Bi₂Se₃ by over half."], "values": {"sites": {"Sn": {"isomer_shift_mm_per_s": 1.82, "quadrupole_splitting_mm_per_s": 0.99, "Vzz_1e21_V_per_m2": -12.0, "asymmetry": 0, "Vzz_axis": "along c"}}}, "structure": {"cell": {"a": 4.354, "c": 10.629}, "sites": [["La", "2g", 0, 0.5, 0.2388], ["Zn", "1a", 0, 0, 0], ["Zn", "1b", 0.5, 0.5, 0], ["Zn", "1c", 0.5, 0.5, 0.5], ["Zn", "2g", 0, 0.5, 0.6477], ["Zn", "2g", 0, 0.5, 0.878], ["Sn", "1d", 0, 0, 0.5]], "relaxed_in": "r²SCAN", "starting_structure": "a calculated one from the Alexandria database"}, "ground_state": {"method": "r²SCAN", "program": "dft", "energy_above_hull_meV_per_atom": 40, "magnetic_order": "none"}, "notes_on_the_results": {"notes": ["By Löwdin's projections, Sn's valence shell holds 1.61 s and 3.70 p electrons, of which the p orbital along the axis of Vzz holds 1.24 electrons, and the two across it 1.23 each on average. These counts move charge from anions to cations, so they compare only between sites with like neighbours, and to about 0.03 electron. In our tests an imbalance of under 0.2 electron followed the gradient poorly. In a few test crystals an s electron was worth about +3.6 mm/s of shift, and a p electron −0.4."]}, "run_times": {"this_property": ["r²SCAN single point with electric field gradients, 2 runs (10 atoms): 18 s (968 k-points) and 29 s (1,960 k-points) on 16 vCPUs (AMD EPYC).", "r²SCAN single point (10 atoms, 432 k-points): 44 s on 4 vCPUs (AMD EPYC).", "Together these used 15 vCPU-minutes."]}}